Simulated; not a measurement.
{"material": "Zn0.67Mg0.33O with Se on 4.17% of the anion sites, stress-free", "series": ["Zn0.67Mg0.33O with n Se on anion sites, in a cell of 48 formula units, stress-free: the number n changes"], "method": "Plane-wave PAW DFT in our DFT code, with static nuclei, in a neutral periodic cell of 48 formula units, Zn32Mg16O46Se2. Structures were searched with the learned potential PET-MAD, which also proposed the steps, and relaxed on r²SCAN+rVV10's forces at the k-point (¼, ¼, ¼). Values in r²SCAN, PBEsol and LDA are each relaxed again in that functional, on its own lattice, and HSE06's are single points on the r²SCAN+rVV10 structures. Energies, gaps and charges are taken on four k-points that include Γ, after a search for lower electronic states, which also tries spin in the main method, and in the others if the gap is narrow. A gap is between the last filled and the first empty level there, a defect's included. The smooth cutoff is centred at 570 eV, or 510 eV in HSE06. The cell's size and c/a are free, and it keeps its hexagonal or cubic shape. The cations are in one fixed quasi-random arrangement. Coordinations are Hoppe's effective ones, with their weighted bond lengths. PET-MAD tried each compensating vacancy or guest anion on each site in turn, separately in each stress-free phase. The layered structure is the wurtzite's own cell, relaxed with each column's mean buckling held at zero, so it needn't be a minimum. Rock salt and zinc blende have a quasi-random arrangement of their own. Two cells' levels are lined up by the mean electrostatic potential at their O atoms. There is no vibrational, surface or interface energy.", "known_errors": ["The checks against measurements give mean differences, for r²SCAN+rVV10 unless another method is named. Our marks were set beforehand. A value's is in brackets, and changes between compositions or stresses have to be within 50% of their size, with 80% going the right way.", "The lattice constant a, against AlScN and GaScN films: 0.8% off on 13 values (mark 1%); the changes are 31% off; 9 of 9 go the right way. This met our marks.", "The ratio c/a, against AlScN, AlBN, GaScN and ZnMgO films: 0.9% off on 20 values (mark 1.5%); the changes are 33% off; 12 of 12 go the right way. This met our marks.", "The HSE06 gap, against AlScN, AlBN, AlYN and ZnMgO films: 12% off on 13 values (mark 10%); the changes are 39% off; 7 of 8 go the right way. This missed our marks.", "The dopant's share past which rock salt is lower than wurtzite, against where it first appears in films: 33% off on 4 values (mark 25%). This missed our marks. It's 49% against 35 to 40% in AlScN, 37% against 58% in ZnMgO, and 19% against 30% in AlCrN.", "Other dopants weren't checked, nor the effects of vacancies or strain.", "VASP's r²SCAN+rVV10 differs by 1% on 7 energies (of 339 meV per formula unit on average).", "In undoped crystals, on 33 energies (of 350 meV per formula unit on average), the differences from the RPA are 3% for r²SCAN+rVV10, 5% for r²SCAN, 9% for PBEsol, 6% for LDA and 4% for HSE06.", "A doped cell's stress-free phases are searched twice, the second time harder. So a lower form may remain.", "Another quasi-random arrangement of the dopants changed 36 energies between phases by 5% on average, and 27 meV per formula unit at most."], "energy_over_the_wurtzite_phase_meV_per_formula_unit": {"layered hexagonal (held flat)": {"r²SCAN+rVV10": 77.7, "r²SCAN": 87.1, "PBEsol": 85.0, "LDA": 82.8, "HSE06": 98.8, "methods_agree_on_the_sign": "yes"}, "rock salt": {"r²SCAN+rVV10": 84.5, "r²SCAN": 131.3, "PBEsol": 128.1, "LDA": 110.8, "HSE06": 179.5, "methods_agree_on_the_sign": "yes"}, "zinc blende": {"r²SCAN+rVV10": 24.1, "r²SCAN": 24.5, "PBEsol": 20.5, "LDA": 19.7, "HSE06": 28.6, "methods_agree_on_the_sign": "yes"}}, "lowest_of_these": {"r²SCAN+rVV10": "wurtzite", "r²SCAN": "wurtzite", "PBEsol": "wurtzite", "LDA": "wurtzite", "HSE06": "wurtzite"}, "changes": {"from": "ZnO with Mg on 33.3% of the cation sites, stress-free", "the layered hexagonal (held flat) phase's energy over the wurtzite phase's, in meV per formula unit": {"r²SCAN+rVV10": 35.5, "r²SCAN": 33.4, "PBEsol": 29.7, "LDA": 32.9, "HSE06": 31.4, "methods_agree_on_the_sign": "yes"}, "the rock salt phase's energy over the wurtzite phase's, in meV per formula unit": {"r²SCAN+rVV10": 69.0, "r²SCAN": 66.3, "PBEsol": 55.2, "LDA": 60.0, "HSE06": 62.9, "methods_agree_on_the_sign": "yes"}, "the zinc blende phase's energy over the wurtzite phase's, in meV per formula unit": {"r²SCAN+rVV10": -4.3, "r²SCAN": -4.3, "PBEsol": -4.1, "LDA": -4.1, "HSE06": -5.0, "methods_agree_on_the_sign": "yes"}, "the wurtzite phase's gap, in eV": {"r²SCAN+rVV10": -0.23, "r²SCAN": -0.24, "PBEsol": -0.23, "LDA": -0.25, "HSE06": -0.52, "methods_agree_on_the_sign": "yes"}, "the wurtzite phase's last filled and first empty levels, in eV": {"HSE06": [0.52, 0.01]}}, "phases": {"wurtzite": {"search": "PET-MAD relaxed 171 starts, of which 171 kept this phase, and r²SCAN+rVV10 refined 18.", "r²SCAN+rVV10": {"a_A": 3.269, "c_A": 5.203, "c_over_a": 1.592, "mean_u": 0.3834, "least_and_most_buckling_of_a_column_A": [0.41, 0.64], "volume_per_cation_site_A3": 24.07, "by_element": {"Zn": {"coordination": 3.8, "bond_A": 1.981, "bader_charge_e": 1.25}, "Mg": {"coordination": 4.0, "bond_A": 1.97, "bader_charge_e": 1.74}, "O": {"coordination": 4.0, "bond_A": 1.974, "bader_charge_e": -1.43}, "Se": {"coordination": 4.0, "bond_A": 2.347, "bader_charge_e": -0.91}}}, "r²SCAN": {"a_A": 3.278, "c_A": 5.22}, "PBEsol": {"a_A": 3.275, "c_A": 5.223}, "LDA": {"a_A": 3.234, "c_A": 5.161}, "gap_eV": {"r²SCAN+rVV10": 1.8, "r²SCAN": 1.83, "PBEsol": 1.25, "LDA": 1.34, "HSE06": 2.82}, "lowest_sites_found": [{"what": "Se", "bonded_sites": ["Zn", "Zn", "Zn", "Zn"]}, {"what": "Se", "bonded_sites": ["Zn", "Zn", "Zn", "Zn"]}]}, "layered hexagonal (held flat)": {"r²SCAN+rVV10": {"a_A": 3.459, "c_A": 4.452, "c_over_a": 1.287, "mean_u": 0.5, "least_and_most_buckling_of_a_column_A": [0.0, 0.0], "volume_per_cation_site_A3": 23.07, "by_element": {"Zn": {"coordination": 4.1, "bond_A": 2.025, "bader_charge_e": 1.27}, "Mg": {"coordination": 4.6, "bond_A": 2.032, "bader_charge_e": 1.74}, "O": {"coordination": 4.4, "bond_A": 2.026, "bader_charge_e": -1.45}, "Se": {"coordination": 4.9, "bond_A": 2.361, "bader_charge_e": -0.93}}}, "r²SCAN": {"a_A": 3.466, "c_A": 4.475}, "PBEsol": {"a_A": 3.463, "c_A": 4.482}, "LDA": {"a_A": 3.425, "c_A": 4.414}, "gap_eV": {"r²SCAN+rVV10": 1.59, "r²SCAN": 1.64, "PBEsol": 1.07, "LDA": 1.15, "HSE06": 2.63}, "last_filled_and_first_empty_levels'_shifts_from_the_wurtzite_phase_eV": {"HSE06": [0.29, 0.09]}}, "rock salt": {"search": "PET-MAD relaxed 171 starts, of which 171 kept this phase, and r²SCAN+rVV10 refined 18.", "r²SCAN+rVV10": {"a_A": 4.294, "volume_per_cation_site_A3": 19.79, "by_element": {"Zn": {"coordination": 5.6, "bond_A": 2.138, "bader_charge_e": 1.29}, "Mg": {"coordination": 6.0, "bond_A": 2.115, "bader_charge_e": 1.75}, "O": {"coordination": 5.8, "bond_A": 2.124, "bader_charge_e": -1.47}, "Se": {"coordination": 6.0, "bond_A": 2.373, "bader_charge_e": -0.87}}}, "r²SCAN": {"a_A": 4.306}, "PBEsol": {"a_A": 4.306}, "LDA": {"a_A": 4.253}, "gap_eV": {"r²SCAN+rVV10": 2.04, "r²SCAN": 2.03, "PBEsol": 1.33, "LDA": 1.53, "HSE06": 3.02}, "last_filled_and_first_empty_levels'_shifts_from_the_wurtzite_phase_eV": {"HSE06": [0.31, 0.51]}, "lowest_sites_found": [{"what": "Se", "bonded_sites": ["Zn", "Zn", "Zn", "Zn", "Zn", "Zn"]}, {"what": "Se", "bonded_sites": ["Zn", "Zn", "Zn", "Zn", "Zn", "Zn"]}]}, "zinc blende": {"search": "PET-MAD relaxed 171 starts, of which 171 kept this phase, and r²SCAN+rVV10 refined 18.", "r²SCAN+rVV10": {"a_A": 4.584, "volume_per_cation_site_A3": 24.07, "by_element": {"Zn": {"coordination": 3.8, "bond_A": 1.98, "bader_charge_e": 1.24}, "Mg": {"coordination": 4.0, "bond_A": 1.969, "bader_charge_e": 1.73}, "O": {"coordination": 4.0, "bond_A": 1.973, "bader_charge_e": -1.42}, "Se": {"coordination": 4.0, "bond_A": 2.348, "bader_charge_e": -0.89}}}, "r²SCAN": {"a_A": 4.596}, "PBEsol": {"a_A": 4.595}, "LDA": {"a_A": 4.538}, "gap_eV": {"r²SCAN+rVV10": 1.67, "r²SCAN": 1.7, "PBEsol": 1.13, "LDA": 1.22, "HSE06": 2.68}, "last_filled_and_first_empty_levels'_shifts_from_the_wurtzite_phase_eV": {"HSE06": [0.03, -0.12]}, "lowest_sites_found": [{"what": "Se", "bonded_sites": ["Zn", "Zn", "Zn", "Zn"]}, {"what": "Se", "bonded_sites": ["Zn", "Zn", "Zn", "Zn"]}]}}, "r²SCAN+rVV10_structure_of_the_wurtzite_phase": {"cell_A": [[9.806, 0.0, 0.0], [0.0, 11.323, 0.0], [0.0, 0.0, 10.406]], "fractional_positions": {"Zn": "0.0024 0.0020 0.9884; 0.1704 0.2435 0.0032; 0.0012 0.1637 0.2518; 0.0263 0.0167 0.5123; 0.1721 0.2586 0.5013; 0.0007 0.1760 0.7498; 0.1944 0.4039 0.7665; 0.9969 0.6690 0.2391; 0.1645 0.9193 0.2517; 0.0016 0.4907 0.4595; 0.0062 0.6929 0.7635; 0.1726 0.9211 0.7535; 0.3346 0.1663 0.2547; 0.5002 0.4171 0.2539; 0.4955 0.2548 0.5028; 0.3399 0.5048 0.0047; 0.4983 0.7497 0.0038; 0.5033 0.9174 0.2507; 0.5022 0.7484 0.4999; 0.4951 0.9089 0.7542; 0.8315 0.2433 0.0048; 0.6643 0.1629 0.2522; 0.6405 0.0125 0.5141; 0.8315 0.2496 0.4983; 0.6606 0.1681 0.7536; 0.8060 0.4018 0.7677; 0.6590 0.5015 0.0049; 0.8332 0.9174 0.2144; 0.6686 0.4915 0.5005; 0.8364 0.7181 0.5154; 0.6630 0.6629 0.7512; 0.8328 0.9241 0.7443", "Mg": "0.1709 0.4150 0.2360; 0.0004 0.4997 0.9938; 0.1689 0.7530 0.0053; 0.1621 0.7522 0.4966; 0.3334 0.0002 0.0050; 0.4983 0.2522 0.0040; 0.3343 0.0002 0.4997; 0.3377 0.1612 0.7523; 0.4982 0.4166 0.7511; 0.3349 0.6700 0.2544; 0.3313 0.5024 0.5001; 0.3312 0.6664 0.7496; 0.6635 0.0012 0.9887; 0.8297 0.4131 0.2364; 0.8305 0.7499 0.9889; 0.6687 0.6680 0.2517", "O": "0.0049 0.0024 0.1793; 0.1681 0.2461 0.1922; 0.0059 0.1766 0.4434; 0.1767 0.4158 0.4251; 0.0058 0.0065 0.7014; 0.1754 0.2448 0.6928; 0.0004 0.1708 0.9397; 0.1738 0.4138 0.9553; 0.9998 0.4975 0.1869; 0.1693 0.7519 0.1941; 0.0031 0.6617 0.4299; 0.1727 0.9189 0.4418; 0.1714 0.7584 0.6886; 0.0034 0.6710 0.9503; 0.1706 0.9168 0.9430; 0.3345 0.0004 0.1943; 0.4994 0.2512 0.1934; 0.3337 0.1661 0.4454; 0.4964 0.4183 0.4443; 0.3375 0.9996 0.6893; 0.4967 0.2517 0.6946; 0.3372 0.1641 0.9418; 0.4983 0.4157 0.9403; 0.3369 0.5047 0.1940; 0.5016 0.7501 0.1950; 0.3309 0.6684 0.4444; 0.4942 0.9153 0.4417; 0.3390 0.5009 0.6910; 0.4988 0.7464 0.6912; 0.3313 0.6686 0.9407; 0.4961 0.9151 0.9438; 0.6614 0.0024 0.1778; 0.8327 0.2437 0.1940; 0.6594 0.1721 0.4431; 0.8278 0.4109 0.4259; 0.6574 0.0016 0.7034; 0.8267 0.2438 0.6903; 0.6625 0.1692 0.9431; 0.8269 0.4134 0.9559; 0.6640 0.5018 0.1935; 0.8296 0.7467 0.1769; 0.6649 0.6574 0.4430; 0.6602 0.4971 0.6919; 0.8292 0.7528 0.7040; 0.6625 0.6654 0.9415; 0.8325 0.9186 0.9389", "Se": "0.9988 0.4976 0.6879; 0.8341 0.9148 0.4408"}}, "run_times": ["one phase's search with PET-MAD, and its r²SCAN+rVV10 relaxations in our DFT code, 6 runs (96 atoms): 482 to 1,569 s each on 8 vCPUs (AMD EPYC 9755, Intel Xeon).", "one route's r²SCAN+rVV10 relaxations and elastic bands in our DFT code, with starts and steps from PET-MAD (96 atoms): 677 s on 8 vCPUs (AMD EPYC 9755).", "r²SCAN+rVV10 single points in our DFT code, with a search for lower electronic states and Bader charges (96 atoms): 629 s on 8 vCPUs (AMD EPYC 9755).", "the phases, bands and saddle relaxed again in r²SCAN, in our DFT code, with steps from PET-MAD (96 atoms): 482 s on 8 vCPUs (AMD EPYC 9755).", "r²SCAN single points in our DFT code, with a search for lower electronic states (96 atoms): 176 s on 8 vCPUs (AMD EPYC 9755).", "the phases, bands and saddle relaxed again in PBEsol, in our DFT code, with steps from PET-MAD (96 atoms): 360 s on 8 vCPUs (AMD EPYC 9755).", "PBEsol single points in our DFT code, with a search for lower electronic states (96 atoms): 129 s on 8 vCPUs (AMD EPYC 9755).", "the phases, bands and saddle relaxed again in LDA, in our DFT code, with steps from PET-MAD (96 atoms): 419 s on 8 vCPUs (AMD EPYC 9755).", "LDA single points in our DFT code, with a search for lower electronic states (96 atoms): 140 s on 8 vCPUs (AMD EPYC 9755).", "HSE06 single points in our DFT code, with a search for lower electronic states (96 atoms): 47 s on one H100."]}